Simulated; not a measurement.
{"formula": "La2TiAu3Ge4", "space_group": "P-4m2", "property": "Mössbauer parameters", "of": {"nucleus": "197Au"}, "method": {"name": "r²SCAN", "program": "dft", "known_error": "Those of linear gold(I) were 11 to 38% too small, and those of square-planar gold(III) up to 1.9 mm/s off, most of all where the measured one is near zero. These runs use the DFT code's usual PAW data, as the ground state did."}, "notes": ["The hyperfine field rests on the calculated magnetic order, leaves out its orbital and dipolar parts, which can be as large, and isn't given as a value. It has hardly been tested at this nucleus, and may be several times off.", "Spin–orbit coupling is left out, which can move the gradients at and beside Au. In our tests it moved some heavy elements' by next to nothing, and Bi's in Bi₂Se₃ by over half.", "The gradients are those of the magnetic state, whose order, uneven filling of the orbitals or slight distortion can give a site a gradient or an asymmetry that the structure's symmetry forbids.", "Where the asymmetry is near 1, the signs and Vzz's axis say little.", "The line was fitted to shifts from −1.47 to +2.45 mm/s, so one outside that range may be further off.", "The remaining notes are on the crystal's structure and ground state.", "r²SCAN can give a metal moments that are too large, or that the real one lacks, and can choose the wrong order."], "caution": "The crystal's structure or ground state is in some doubt; see the notes after the results.", "structure": {"cell": {"a": 4.376, "c": 10.968}, "sites": [["La", "2g", 0, 0.5, 0.2571], ["Ti", "1a", 0, 0, 0], ["Au", "1b", 0.5, 0.5, 0], ["Au", "2g", 0, 0.5, 0.6322], ["Ge", "1c", 0.5, 0.5, 0.5], ["Ge", "1d", 0, 0, 0.5], ["Ge", "2g", 0, 0.5, 0.865]], "relaxed_in": "r²SCAN", "starting_structure": "a calculated one from the Alexandria database"}, "values": {"sites": {"Au1": {"isomer_shift_mm_per_s": null, "quadrupole_splitting_mm_per_s": 1.06, "Vzz_1e21_V_per_m2": 9.97, "asymmetry": 0, "Vzz_axis": "along c", "contact_hyperfine_field_T": null}, "Au2": {"isomer_shift_mm_per_s": null, "quadrupole_splitting_mm_per_s": -0.37, "Vzz_1e21_V_per_m2": -3.12, "asymmetry": 0.81, "Vzz_axis": "along c (towards a neighbouring Ge)", "contact_hyperfine_field_T": null}}}, "ground_state": {"method": "r²SCAN", "program": "dft", "energy_above_hull_meV_per_atom": 80, "magnetic_order": "ferromagnetic", "kind_of_order_is_decided_in_this_method": false}, "notes_on_the_results": {"notes": ["The parameters are for atoms at rest. Velocities are for the γ ray of 77.3 keV. The splitting has the sign of eQVzz, for the ground level's tabulated quadrupole moment Q of +547 mb (Stone, IAEA, INDC(NDS)-0833, 2021). A site's number counts its element's sites in the structure's order.", "At Au1 the isomer shift comes out as +2.08 mm/s.", "At Au1 the calculation gives a contact hyperfine field of −19.1 T, counted as positive along the crystal's net spin moment.", "At Au2 the isomer shift comes out as +3.55 mm/s.", "At Au2 the calculation gives a contact hyperfine field of +15.5 T, counted as positive along the crystal's net spin moment.", "By Löwdin's projections in the DFT code, Au1's d orbitals hold 9.57 electrons, and dxy + dx²−y² − (dxz + dyz)/2 − dz² is −0.02, with z along the axis of Vzz; Au2's d orbitals hold 9.52 electrons, and dxy + dx²−y² − (dxz + dyz)/2 − dz² is 0.00, with z along the axis of Vzz. These counts move charge from anions to cations, so they compare only between sites with like neighbours, and to about 0.03 electron. A positive imbalance makes Vzz more positive, but uneven p orbitals, which aren't counted, often outweigh it.", "The isomer shift is against a source in Pt, from the density at the nucleus by a straight line that is fitted to the measured shifts of 12 sites. It misses those by nearly a fifth of their range, so the shift isn't given as a value.", "The remaining notes are on the crystal's structure and ground state.", "The magnetic order is undecided, since the lowest states are too close to rank with confidence."]}, "run_times": {"this_property": ["r²SCAN single point with electric field gradients (10 atoms, 1,960 k-points, spin-polarised): 2.4 min on 16 vCPUs (Intel Xeon).", "r²SCAN single point with electric field gradients on a coarser k-mesh as a check (10 atoms, 968 k-points, spin-polarised): 3.4 min on 4 vCPUs (Intel Xeon).", "r²SCAN single point (10 atoms, 512 k-points, spin-polarised): 67 s on 16 vCPUs (AMD EPYC).", "Together these used 69 vCPU-minutes."]}}